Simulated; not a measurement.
{"formula": "CuZn", "space_group": "Pm-3m", "property": "the elastic constants, and the bulk, shear and Young's moduli", "method": {"name": "small strains, starting from the crystal as relaxed in SCAN", "program": "VASP 6.6.1", "run_in": "SCAN", "as_run": ["VASP strained the relaxed crystal, in SCAN."], "in_general": "The cell is strained slightly along each independent direction, its atoms are relaxed, and the elastic constants are read from the stresses, in the ground state's own method and magnetic order. The moduli are Hill's means for a dense polycrystal at 0 K. They say how a perfect crystal gives at first, and nothing of when it yields or breaks. Our DFT code, VASP or ABINIT gives the forces and stresses, and our own scripts fit the constants to them. Outside our DFT code they also relax the atoms, and they correct VASP's stress for its cutoff."}, "notes": ["VASP strained the relaxed crystal, in SCAN."], "caution": "Some of these results are doubtful; see the notes after them.", "values": {"bulk_modulus_in_GPa": 137, "shear_modulus_in_GPa": 39, "Young's_modulus_in_GPa": 106}, "structure": {"cell": {"a": 2.902}, "sites": [["Cu", "1a", 0, 0, 0], ["Zn", "1b", 0.5, 0.5, 0.5]], "relaxed_in": "SCAN", "starting_structure": "a measured one from the Crystallography Open Database"}, "notes_on_the_results": {"notes": ["Elastic constants in GPa (atoms relaxed under strains of about 2%): C₁₁ = 145, C₁₂ = 133, C₄₄ = 101.", "A polycrystal, by Hill's mean: bulk modulus 137 GPa, shear modulus 38.8 GPa, Young's modulus 106 GPa, Poisson's ratio 0.37. The crystal is so anisotropic that the mean is only a rough guide, since Reuss's and Voigt's bounds put the shear modulus between 14.3 and 63.3 GPa."]}, "run_times": {"this_calculation": ["The learned potential PET-OMat, finite-difference Hessian to precondition DFT's relaxation, 2 runs (2 atoms): 1 s each on 4 vCPUs (Intel Xeon).", "VASP, SCAN relaxation in a fixed cell for the elastic constants, 2 runs (2 atoms, 28×28×28 k-mesh, 1 step): 7.1 to 7.9 min each on 16 vCPUs (AMD EPYC).", "Together these used 4.0 vCPU-hours."]}}